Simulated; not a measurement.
{"formula": "CrO(PO4)", "space_group": "Cc", "property": "relaxed structure and formation energy", "method": {"name": "r²SCAN+U (U = 1 eV on Cr)", "program": "dft", "known_error": "On oxides and halides with a U in our tests, it missed measured formation enthalpies by 0.03 eV per atom and volumes by 1% on average. Its competing phases and elements may have used any of our builds. Put on one zero, their energies agreed within 0.13 meV per atom in nine of ten, but about one magnetic run in fifty ended in another state."}, "notes": ["DFT took every step of the relaxation. No distortion of lower symmetry was looked for, except any that an order of spins or orbitals brings, so the crystal may be unstable against one.", "The hull is built from a list of measured and predicted phases of these elements, in the same method. Most of those were relaxed by a learned potential and then loosely by DFT, which in a few left the potential's cell as it was.", "The energies of the metals with a U, and of O₂, F₂ and Cl₂, each have a shift that is fitted to measured formation enthalpies.", "A label such as O1 counts that element's sites, in the structure's order.", "The formation energy is relative to Cr's fitted energy, black P (measured enthalpies usually start from red P or else from white P, which lies higher) and O₂'s fitted energy.", "Its gap is called direct or indirect in the zone of the magnetic cell, which is twice as large as the crystal's primitive cell and folds its bands.", "In our tests on oxides, the gap in r²SCAN with a U missed measured ones by 0.5 eV on average, and was about as often too wide as too narrow.", "r²SCAN+U can choose the wrong magnetic order, or give one to a crystal that really has none."], "caution": "Some of these results are doubtful; see the notes after them.", "values": {"formation_energy_eV_per_atom": -2.075, "energy_above_hull_meV_per_atom": 42, "band_gap_eV": 1.88, "gap_is_direct": false, "least_direct_gap_eV": 1.91, "density_g_per_cm3": 2.9, "volume_Å3_per_atom": 13.33, "magnetic_order": "antiferromagnetic", "kind_of_order_is_decided_in_this_method": true, "net_moment_μB_per_formula_unit": 0.0, "dimensions_of_bonding": 3, "is_polar": true, "nearest_neighbours_Å": {"P–O": 1.52, "Cr–O": 1.53}, "neighbours": {"Cr": "5 O (1 at 1.53 and 4 at 1.86 to 1.89 Å) [CrO₅ square pyramid]", "P": "4 O at 1.52 to 1.55 Å", "O1, O2, O4 and O5": "1 P at 1.52 to 1.55 Å and 1 Cr at 1.86 to 1.89 Å (P–O–Cr 129 to 154°)", "O3": "1 Cr at 1.53 Å"}, "lowest_mixture_of_other_formulas": [{"formula": "CrPO4", "space_group": "Imma", "share_of_atoms": 0.857, "formation_energy_eV_per_atom": -2.47, "structure_is_from": "the Materials Project"}, {"formula": "O2", "share_of_atoms": 0.143}], "energy_above_that_mixture_meV_per_atom": 42}, "structure": {"cell": {"a": 7.091, "b": 6.876, "c": 7.782, "beta": 100.24}, "sites": [["Cr", "4a", 0, 0.2066, 0], ["P", "4a", 0.2095, 0.4618, 0.7242], ["O", "4a", 0.0272, 0.4223, 0.148], ["O", "4a", 0.1652, 0.3326, 0.8704], ["O", "4a", 0.1303, 0.0486, 0.0946], ["O", "4a", 0.2712, 0.3365, 0.5807], ["O", "4a", 0.3745, 0.3941, 0.2878]], "relaxed_in": "r²SCAN+U (U = 1 eV on Cr)", "before_relaxation": {"source": "a calculated one from the Materials Project", "space_group": "Cc", "cell": {"a": 6.858, "b": 7.626, "c": 7.406, "beta": 112.75}, "sites": [["Cr", "4a", 0, 0.2255, 0], ["P", "4a", 0.2039, 0.4253, 0.7061], ["O", "4a", 0.0088, 0.4577, 0.0919], ["O", "4a", 0.143, 0.3016, 0.8393], ["O", "4a", 0.1819, 0.1393, 0.181], ["O", "4a", 0.2577, 0.3096, 0.5597], ["O", "4a", 0.4006, 0.4603, 0.3156]]}}, "notes_on_the_results": {"notes": ["The crystal's relaxation moved far from the starting structure.", "Through its 5 O, Cr shares corners with 4 P. Through its 4 O, P shares corners with 4 Cr.", "Another structure of this formula, one from the Materials Project in space group P4/n, lies 15 meV per atom below the crystal. That structure has a formation energy of −2.090 eV per atom and 11.5 Å³ per atom, and is listed with 14 atoms in its primitive cell. On its own mesh of k-points, that structure's gap is 1.9 eV in r²SCAN+U (a full calculation may find another magnetic order, and a gap that differs by about 1 eV).", "Occupations of the d shells' natural orbitals, out of 1 for each spin, with U = 1 eV on Cr: Cr, majority 0.97, 0.46, 0.45, 0.43, 0.35 and minority 0.39, 0.34, 0.33, 0.32, 0.17.", "The electrons with a U may settle in several states, and this is the lowest that a search found in this cell."]}, "run_times": {"relaxation_and_ground_state": ["The learned potential PET-OMat, first guess at the structure, which DFT may not use (14 atoms): 11 s on 4 vCPUs (AMD EPYC).", "r²SCAN+U single point, 19 runs: from 11 s (14 atoms, 48 k-points, light settings) to 37 s (14 atoms, 50 k-points, spin-polarised, light settings) on 4 vCPUs (Intel Xeon), summing to 7.7 min.", "r²SCAN+U single point, 28 runs (spin-polarised): from 8 s (28 atoms, 24 k-points, light settings) to 67 s (28 atoms, 120 k-points) on 16 vCPUs, summing to 9.7 min.", "r²SCAN+U search for the lowest filling of the orbitals, 4 runs (spin-polarised, light settings): from 15 s (14 atoms, 18 k-points) to 45 s (14 atoms, 16 k-points) on 4 vCPUs (Intel Xeon), summing to 1.8 min.", "r²SCAN+U relaxation, 7 runs (spin-polarised): from 12 s (14 atoms, 48 k-points, 2 steps) to 81 s (28 atoms, 36 k-points, 17 steps) on 16 vCPUs, summing to 3.4 min.", "r²SCAN+U single point with band energies, 2 runs (28 atoms, 120 k-points, spin-polarised): 66 s (bands at 38 k-points) and 1.7 min (bands at 85 k-points) on 16 vCPUs (Intel Xeon).", "Together these used 4.9 vCPU-hours."]}}